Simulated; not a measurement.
{"formula": "TiNiRhGa", "space_group": "F-43m", "property": "plasma frequency and Fermi velocity", "method": {"name": "r²SCAN", "program": "The DFT code and BoltzTraP2 26.3.1", "known_error": "In our tests on 28 metals, its plasma frequencies missed the measured ones by 13% in the median and were mostly too high, most of all in the magnets Fe and FeSn, at 1.7 and 2.6 times the measured."}, "notes": ["BoltzTraP2 interpolated the bands from 1513 irreducible k-points. The sums over the Fermi surface are at 300 K, without spin–orbit coupling, averaged over magnetic domains. The plasma frequency is Drude's, unscreened. All electrons are taken to have one mean free path λ, which isn't calculated. Correlations that make electrons heavier are left out.", "These are the figures of the magnetic order that is given, and can change much with that order.", "The remaining notes are on the crystal's structure and ground state.", "r²SCAN can give a metal moments that are too large, or that the real one lacks, and can choose the wrong order."], "caution": "Some of these results are doubtful; see the notes after them.", "values": {"plasma_frequency_eV": 0.69, "rms_fermi_velocity_1e5_m_per_s": 1.44, "resistivity_times_mean_free_path_1e-16_ohm_m2": 176}, "structure": {"cell": {"a": 5.984}, "sites": [["Ti", "4a", 0, 0, 0], ["Ni", "4c", 0.25, 0.25, 0.25], ["Rh", "4d", 0.75, 0.75, 0.75], ["Ga", "4b", 0.5, 0.5, 0.5]], "relaxed_in": "r²SCAN", "starting_structure": "a calculated one from the Open Quantum Materials Database"}, "ground_state": {"method": "r²SCAN", "program": "dft", "energy_above_hull_meV_per_atom": 53, "magnetic_order": "antiferromagnetic"}, "notes_on_the_results": {"notes": ["On their own k-mesh, these sums have 0.12 states per eV and atom at the Fermi level.", "In this method it has few carriers, whose number rests on a slight overlap of the bands, so these figures are only rough."]}, "run_times": {"this_property": ["r²SCAN single point with band energies, 8 runs (8 atoms, 2,048 k-points, spin-polarised): from 31 s (bands at 98 k-points) to 47 s (bands at 512 k-points) on 16 vCPUs (AMD EPYC), summing to 4.9 min.", "BoltzTraP2, band interpolation and Boltzmann transport, 4 runs (8 atoms, 10 bands): from 5 s (98 irreducible k-points) to 17 s (1,513 irreducible k-points) on 4 vCPUs (AMD EPYC), summing to 35 s.", "Together these used 81 vCPU-minutes."]}}